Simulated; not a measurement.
{"formula": "InGa3As4", "space_group": "P-43m", "property": "point defect", "of": {"defect": "C on As's site"}, "method": {"name": "r²SCAN+rVV10 supercell at one k-point, searched from several starting structures in PBEsol, corrected for its size, and set against HSE06's band edges", "program": "VASP 6.6.1, with our DFT code for the band edges and the permittivity, and pydefect 0.10.1 for the correction", "known_error": "Twenty-four acceptors' levels were 0.26 eV from measured ones on average, and mostly too deep; formation energies were 0.5 eV off for Schottky and Frenkel pairs, nearly all in halides, and a like calculation of neutral oxygen vacancies was 0.8 eV off."}, "notes": ["Charges from +1 to −1 were calculated, in a supercell of 48 atoms whose images lie 10.0 Å apart. There, at one mean-value k-point, away from Γ, VASP relaxed eight defect structures with PBEsol, and then, with r²SCAN+rVV10, the best at each charge that the defect held. A relaxation stops, often at its first step in the second functional, once it is predicted to gain under 4 meV more in the first or 8 meV in the second, and that gain is counted. One that runs out of steps may have up to 50 meV left. The size correction (after Kumagai and Oba) uses a static permittivity of 14.3.", "Only the nearest neighbours are listed, so longer bonds may be left out."], "caution": "Some of these results are doubtful; see the notes after them.", "structure": {"cell": {"a": 5.757}, "sites": [["In", "1a", 0, 0, 0], ["Ga", "3c", 0, 0.5, 0.5], ["As", "4e", 0.2596, 0.2596, 0.2596]], "relaxed_in": "r²SCAN+rVV10", "starting_structure": "an ordered model of a disordered alloy, made by putting other elements into a structure from the Materials Project or the Crystallography Open Database and relaxing it with the learned potential PET-OMat"}, "values": {"host_band_gap_eV": 1.0, "stable_charges": [0, -1], "transition_levels": [{"charges": "0/-1", "above_valence_band_eV": 0.03, "below_conduction_band_eV": 0.97, "kind": "shallow acceptor"}], "formation_energy_with_fermi_level_at_valence_band_top_eV": {"0": 2.32, "-1": 2.35}, "formation_energy_with_fermi_level_in_mid_gap_eV": 1.85, "growth_for_these_energies": {"favours_the_defect": "most", "chemical_potentials_from_elements_at_0_K_eV": {"C": 0.0, "As": -0.72}, "in_equilibrium_with": ["the phases into which the crystal would decompose, in its place", "elemental C", "elemental In", "solid GaAs from the Materials Project"]}}, "ground_state": {"method": "r²SCAN+rVV10", "program": "our DFT code", "energy_above_hull_meV_per_atom": 20, "magnetic_order": "none"}, "notes_on_the_results": {"notes": ["Aligned by the mean electrostatic potential, HSE06's valence-band top lies 0.15 eV below r²SCAN+rVV10's, and its conduction-band bottom 0.24 eV above r²SCAN+rVV10's, whose gap is 0.61 eV with the supercell's settings. Unless it is said below, a deep level stays put while those edges move, so its depth changes by that edge's shift.", "The level (0/−1) is shallow: no deeper state of its hole was found by a search that began in PBEsol, and a hydrogen-like model with a calculated band mass of 0.43 free-electron masses binds it by roughly 0.029 eV.", "At a charge of −1, it has 3 Ga at 2.04 Å and 1 In at 2.22 Å, where As had 3 Ga at 2.46 Å and 1 In at 2.59 Å.", "These energies put the crystal 20 meV per atom above its competing phases of other formulas, which is within the functional's error, so it is taken as level with them, which narrows the chemical potentials' range or fixes them.", "With the Fermi level at the valence-band top, the formation energy is 4.65 eV at a charge of +1. By these runs that charge is never stable, and in a larger cell the defect may not keep it.", "The remaining notes are on the crystal's structure and ground state.", "At its size, the gap in r²SCAN+rVV10 is typically 20 to 40% too narrow, by our tests, and can be under half the real one."]}, "run_times": {"this_property": ["Our DFT code, r²SCAN single point, 2 runs (8 atoms): 5 s (54 k-points) and 7 s (256 k-points) on 4 vCPUs (AMD EPYC).", "Our DFT code, r²SCAN single point with band energies, 3 runs (8 atoms): from 5 s (128 k-points, bands at 2 k-points) to 11 s (128 k-points, bands at 48 k-points) on 4 vCPUs (AMD EPYC), summing to 21 s.", "Our DFT code, HSE06 single point with band energies (8 atoms, 5×5×5 k-mesh, bands at 1 k-point): 36 s on 16 vCPUs (AMD EPYC).", "Our DFT code, r²SCAN DFPT Γ-point phonons, permittivity and Born charges with their ground state (8 atoms, 256 k-points, 256-point k-mesh for the density and further k-points of its own for the field's response): 33 s on 16 vCPUs (AMD EPYC).", "pydefect, finite-size charge corrections, 7 runs: 2 to 3 s each on 4 vCPUs, summing to 15 s.", "Its runs, timed or not, include those on the perfect crystal, and any on an element, but not those behind its hull of competing phases."]}}